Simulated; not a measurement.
{"series": "A molecule breaks one of a surface atom's bonds (the etchant: HF; the proton's relay: HF; the surface: amorphous Si₂N₂O with 1.7 NH₂, 3.4 OH and 3.4 NH per nm²; the site: 2; the bond: to *O (a back bond); the atom's bonds to the solid: 3)", "what_changes": "the atom's end groups", "about": "These values are gathered from the members' own records, and the series may have further members that aren't given here. A pair of members is compared in the methods that have both. The methods disagree on it if two put it in opposite orders, each by more than any stated margin, and it's otherwise too close to tell if one is within that margin. Signs are counted likewise. A percentage is null where the mean size is within the margin. Agreement between methods doesn't show that they're right.", "quantities": [{"quantity": "the barrier from the lowest earlier minimum on the surface to the saddle, in eV", "methods_and_checks": ["Plane-wave PAW DFT on slabs in VASP 6.6.1, with no zero-point terms. A learned potential proposed the structures, r²SCAN+rVV10 converged them, and any other method is a single point on those. Where 17 saddles from the same search were set against experiments, mostly for small molecules on silicon and metals, r²SCAN+rVV10's energy from the gas was off by 0.38 eV on average (70% of their mean size), and too low in 16. Against seven measured activation energies of eliminations from silanes, halodisilanes and germanes in the gas, r²SCAN+rVV10 with zero-point terms was off by 0.18 eV on average (8%), and missed our mark on the changes between like reactions (0.28 eV off, or about 100% of their mean size). On those molecules ωB97M-V (7%) and CCSD(T) (5%) met our marks. The highest step of one atom's removal didn't predict the measured activation energies of eight whole etches of Si and SiO₂, and missed our mark. Three of those, all by halogens or their atoms, had a stage for which no path to a stable product was found, and the other five were off by 0.8 eV on average (about 80%). These checks, and any counts of repeated searches, are from calculations in our DFT code, another code. The quickest 26 of 28 steps that were searched afresh in both codes had the same sort of outcome, though in one a search found only a part of the path. Their r²SCAN+rVV10 barriers and other energies differed by a mean 0.018 eV (under 2%), and by at most 0.05 eV but for two reaction energies (0.13 and 0.28 eV), whose searches probably found different products. The other 2 weren't compared. RPBE has no dispersion term, so can put a state that dispersion binds, as it does a large adsorbed molecule, far too high. The methods' agreement is therefore also counted without it."], "members": [{"member": "(NH₂)", "note": "Its own record lists a doubt. It counts from an adsorbed form off the path, and 0.73 eV of it in r²SCAN+rVV10 is only the rise from there to the path's start.", "r²SCAN+rVV10": 1.18, "HSE06-D3(BJ)": 1.21, "rev-vdW-DF2": 1.21, "RPBE": 1.44}, {"member": "F", "note": "Its own record lists a doubt.", "r²SCAN+rVV10": 1.08, "HSE06-D3(BJ)": 1.25, "rev-vdW-DF2": 1.18, "RPBE": 1.52}], "agreement": {"margin": 0.03, "all methods but RPBE": {"on_each_member's_sign": {"agree": 2, "disagree": 0}, "on_each_pair's_order": {"agree": 0, "disagree": 1}}, "all methods": {"on_each_member's_sign": {"agree": 2, "disagree": 0}, "on_each_pair's_order": {"agree": 0, "disagree": 1}}, "HSE06-D3(BJ) against r²SCAN+rVV10": {"on_each_member's_sign": {"agree": 2, "disagree": 0}, "on_each_pair's_order": {"agree": 0, "disagree": 1}, "mean_difference": 0.1, "mean_absolute_difference_as_percent_of_the_mean_size": 8.8, "mean_absolute_difference_in_changes_between_members_as_percent_of_their_mean_size": 140.0}, "rev-vdW-DF2 against r²SCAN+rVV10": {"on_each_member's_sign": {"agree": 2, "disagree": 0}, "on_each_pair's_order": {"agree": 0, "disagree": 0, "too_close_to_tell": 1}, "mean_difference": 0.065, "mean_absolute_difference_as_percent_of_the_mean_size": 5.8, "mean_absolute_difference_in_changes_between_members_as_percent_of_their_mean_size": 70.0}, "RPBE against r²SCAN+rVV10": {"on_each_member's_sign": {"agree": 2, "disagree": 0}, "on_each_pair's_order": {"agree": 0, "disagree": 1}, "mean_difference": 0.35, "mean_absolute_difference_as_percent_of_the_mean_size": 31.0, "mean_absolute_difference_in_changes_between_members_as_percent_of_their_mean_size": 180.0}}}, {"quantity": "the largest rise on the whole way from the reactants to the products, any desorption included, in eV", "methods_and_checks": ["Plane-wave PAW DFT on slabs in VASP 6.6.1, with no zero-point terms. A learned potential proposed the structures, r²SCAN+rVV10 converged them, and any other method is a single point on those. Where 17 saddles from the same search were set against experiments, mostly for small molecules on silicon and metals, r²SCAN+rVV10's energy from the gas was off by 0.38 eV on average (70% of their mean size), and too low in 16. Against seven measured activation energies of eliminations from silanes, halodisilanes and germanes in the gas, r²SCAN+rVV10 with zero-point terms was off by 0.18 eV on average (8%), and missed our mark on the changes between like reactions (0.28 eV off, or about 100% of their mean size). On those molecules ωB97M-V (7%) and CCSD(T) (5%) met our marks. The highest step of one atom's removal didn't predict the measured activation energies of eight whole etches of Si and SiO₂, and missed our mark. Three of those, all by halogens or their atoms, had a stage for which no path to a stable product was found, and the other five were off by 0.8 eV on average (about 80%). These checks, and any counts of repeated searches, are from calculations in our DFT code, another code. The quickest 26 of 28 steps that were searched afresh in both codes had the same sort of outcome, though in one a search found only a part of the path. Their r²SCAN+rVV10 barriers and other energies differed by a mean 0.018 eV (under 2%), and by at most 0.05 eV but for two reaction energies (0.13 and 0.28 eV), whose searches probably found different products. The other 2 weren't compared. RPBE has no dispersion term, so can put a state that dispersion binds, as it does a large adsorbed molecule, far too high. The methods' agreement is therefore also counted without it."], "members": [{"member": "(NH₂)", "note": "Its own record lists a doubt. It counts from an adsorbed form off the path, and 0.73 eV of it in r²SCAN+rVV10 is only the rise from there to the path's start. It includes the relay's own desorption. In r²SCAN+rVV10 its surface after the step lies 0.22 eV above the lowest product found, so a better way to the gas may need up to that much less.", "r²SCAN+rVV10": 1.4, "HSE06-D3(BJ)": 1.35, "rev-vdW-DF2": 1.37, "RPBE": 1.44}, {"member": "F", "note": "Its own record lists a doubt.", "r²SCAN+rVV10": 1.08, "HSE06-D3(BJ)": 1.25, "rev-vdW-DF2": 1.18, "RPBE": 1.52}], "agreement": {"margin": 0.03, "all methods but RPBE": {"on_each_member's_sign": {"agree": 2, "disagree": 0}, "on_each_pair's_order": {"agree": 1, "disagree": 0}}, "all methods": {"on_each_member's_sign": {"agree": 2, "disagree": 0}, "on_each_pair's_order": {"agree": 0, "disagree": 1}}, "HSE06-D3(BJ) against r²SCAN+rVV10": {"on_each_member's_sign": {"agree": 2, "disagree": 0}, "on_each_pair's_order": {"agree": 1, "disagree": 0}, "mean_difference": 0.06, "mean_absolute_difference_as_percent_of_the_mean_size": 8.9, "mean_absolute_difference_in_changes_between_members_as_percent_of_their_mean_size": 68.7}, "rev-vdW-DF2 against r²SCAN+rVV10": {"on_each_member's_sign": {"agree": 2, "disagree": 0}, "on_each_pair's_order": {"agree": 1, "disagree": 0}, "mean_difference": 0.035, "mean_absolute_difference_as_percent_of_the_mean_size": 5.2, "mean_absolute_difference_in_changes_between_members_as_percent_of_their_mean_size": 40.6}, "RPBE against r²SCAN+rVV10": {"on_each_member's_sign": {"agree": 2, "disagree": 0}, "on_each_pair's_order": {"agree": 0, "disagree": 1}, "mean_difference": 0.24, "mean_absolute_difference_as_percent_of_the_mean_size": 19.4, "mean_absolute_difference_in_changes_between_members_as_percent_of_their_mean_size": 125.0}}}, {"quantity": "the saddle's energy from the gas, in eV", "methods_and_checks": ["Plane-wave PAW DFT on slabs in VASP 6.6.1, with no zero-point terms. A learned potential proposed the structures, r²SCAN+rVV10 converged them, and any other method is a single point on those. Where 17 saddles from the same search were set against experiments, mostly for small molecules on silicon and metals, r²SCAN+rVV10's energy from the gas was off by 0.38 eV on average (70% of their mean size), and too low in 16. Against seven measured activation energies of eliminations from silanes, halodisilanes and germanes in the gas, r²SCAN+rVV10 with zero-point terms was off by 0.18 eV on average (8%), and missed our mark on the changes between like reactions (0.28 eV off, or about 100% of their mean size). On those molecules ωB97M-V (7%) and CCSD(T) (5%) met our marks. The highest step of one atom's removal didn't predict the measured activation energies of eight whole etches of Si and SiO₂, and missed our mark. Three of those, all by halogens or their atoms, had a stage for which no path to a stable product was found, and the other five were off by 0.8 eV on average (about 80%). These checks, and any counts of repeated searches, are from calculations in our DFT code, another code. The quickest 26 of 28 steps that were searched afresh in both codes had the same sort of outcome, though in one a search found only a part of the path. Their r²SCAN+rVV10 barriers and other energies differed by a mean 0.018 eV (under 2%), and by at most 0.05 eV but for two reaction energies (0.13 and 0.28 eV), whose searches probably found different products. The other 2 weren't compared. RPBE has no dispersion term, so can put a state that dispersion binds, as it does a large adsorbed molecule, far too high. The methods' agreement is therefore also counted without it."], "members": [{"member": "(NH₂)", "note": "Its own record lists a doubt.", "r²SCAN+rVV10": -0.64, "HSE06-D3(BJ)": -0.42, "rev-vdW-DF2": -0.51, "RPBE": 0.43}, {"member": "F", "note": "Its own record lists a doubt.", "r²SCAN+rVV10": -0.46, "HSE06-D3(BJ)": -0.16, "rev-vdW-DF2": -0.29, "RPBE": 0.66}], "agreement": {"margin": 0.03, "all methods but RPBE": {"on_each_member's_sign": {"agree": 2, "disagree": 0}, "on_each_pair's_order": {"agree": 1, "disagree": 0}}, "all methods": {"on_each_member's_sign": {"agree": 0, "disagree": 2}, "on_each_pair's_order": {"agree": 1, "disagree": 0}}, "HSE06-D3(BJ) against r²SCAN+rVV10": {"on_each_member's_sign": {"agree": 2, "disagree": 0}, "on_each_pair's_order": {"agree": 1, "disagree": 0}, "mean_difference": 0.26, "mean_absolute_difference_as_percent_of_the_mean_size": 47.3, "mean_absolute_difference_in_changes_between_members_as_percent_of_their_mean_size": 44.4}, "rev-vdW-DF2 against r²SCAN+rVV10": {"on_each_member's_sign": {"agree": 2, "disagree": 0}, "on_each_pair's_order": {"agree": 1, "disagree": 0}, "mean_difference": 0.15, "mean_absolute_difference_as_percent_of_the_mean_size": 27.3, "mean_absolute_difference_in_changes_between_members_as_percent_of_their_mean_size": 22.2}, "RPBE against r²SCAN+rVV10": {"on_each_member's_sign": {"agree": 0, "disagree": 2}, "on_each_pair's_order": {"agree": 1, "disagree": 0}, "mean_difference": 1.1, "mean_absolute_difference_as_percent_of_the_mean_size": 199.1, "mean_absolute_difference_in_changes_between_members_as_percent_of_their_mean_size": 27.8}}}, {"quantity": "the adsorption energy, in eV", "methods_and_checks": ["Plane-wave PAW DFT on slabs in VASP 6.6.1, with no zero-point terms. A learned potential proposed the structures, r²SCAN+rVV10 converged them, and any other method is a single point on those. Where 17 saddles from the same search were set against experiments, mostly for small molecules on silicon and metals, r²SCAN+rVV10's energy from the gas was off by 0.38 eV on average (70% of their mean size), and too low in 16. Against seven measured activation energies of eliminations from silanes, halodisilanes and germanes in the gas, r²SCAN+rVV10 with zero-point terms was off by 0.18 eV on average (8%), and missed our mark on the changes between like reactions (0.28 eV off, or about 100% of their mean size). On those molecules ωB97M-V (7%) and CCSD(T) (5%) met our marks. The highest step of one atom's removal didn't predict the measured activation energies of eight whole etches of Si and SiO₂, and missed our mark. Three of those, all by halogens or their atoms, had a stage for which no path to a stable product was found, and the other five were off by 0.8 eV on average (about 80%). These checks, and any counts of repeated searches, are from calculations in our DFT code, another code. The quickest 26 of 28 steps that were searched afresh in both codes had the same sort of outcome, though in one a search found only a part of the path. Their r²SCAN+rVV10 barriers and other energies differed by a mean 0.018 eV (under 2%), and by at most 0.05 eV but for two reaction energies (0.13 and 0.28 eV), whose searches probably found different products. The other 2 weren't compared. RPBE has no dispersion term, so can put a state that dispersion binds, as it does a large adsorbed molecule, far too high. The methods' agreement is therefore also counted without it."], "members": [{"member": "(NH₂)", "note": "Its own record lists a doubt.", "r²SCAN+rVV10": -1.82, "HSE06-D3(BJ)": -1.64, "rev-vdW-DF2": -1.72, "RPBE": -1.01}, {"member": "F", "note": "Its own record lists a doubt.", "r²SCAN+rVV10": -1.54, "HSE06-D3(BJ)": -1.41, "rev-vdW-DF2": -1.47, "RPBE": -0.85}], "agreement": {"margin": 0.03, "all methods but RPBE": {"on_each_member's_sign": {"agree": 2, "disagree": 0}, "on_each_pair's_order": {"agree": 1, "disagree": 0}}, "all methods": {"on_each_member's_sign": {"agree": 2, "disagree": 0}, "on_each_pair's_order": {"agree": 1, "disagree": 0}}, "HSE06-D3(BJ) against r²SCAN+rVV10": {"on_each_member's_sign": {"agree": 2, "disagree": 0}, "on_each_pair's_order": {"agree": 1, "disagree": 0}, "mean_difference": 0.155, "mean_absolute_difference_as_percent_of_the_mean_size": 9.2, "mean_absolute_difference_in_changes_between_members_as_percent_of_their_mean_size": 17.9}, "rev-vdW-DF2 against r²SCAN+rVV10": {"on_each_member's_sign": {"agree": 2, "disagree": 0}, "on_each_pair's_order": {"agree": 1, "disagree": 0}, "mean_difference": 0.085, "mean_absolute_difference_as_percent_of_the_mean_size": 5.1, "mean_absolute_difference_in_changes_between_members_as_percent_of_their_mean_size": 10.7}, "RPBE against r²SCAN+rVV10": {"on_each_member's_sign": {"agree": 2, "disagree": 0}, "on_each_pair's_order": {"agree": 1, "disagree": 0}, "mean_difference": 0.75, "mean_absolute_difference_as_percent_of_the_mean_size": 44.6, "mean_absolute_difference_in_changes_between_members_as_percent_of_their_mean_size": 42.9}}}, {"quantity": "the reaction energy, in eV", "methods_and_checks": ["Plane-wave PAW DFT on slabs in VASP 6.6.1, with no zero-point terms. A learned potential proposed the structures, r²SCAN+rVV10 converged them, and any other method is a single point on those. Where 17 saddles from the same search were set against experiments, mostly for small molecules on silicon and metals, r²SCAN+rVV10's energy from the gas was off by 0.38 eV on average (70% of their mean size), and too low in 16. Against seven measured activation energies of eliminations from silanes, halodisilanes and germanes in the gas, r²SCAN+rVV10 with zero-point terms was off by 0.18 eV on average (8%), and missed our mark on the changes between like reactions (0.28 eV off, or about 100% of their mean size). On those molecules ωB97M-V (7%) and CCSD(T) (5%) met our marks. The highest step of one atom's removal didn't predict the measured activation energies of eight whole etches of Si and SiO₂, and missed our mark. Three of those, all by halogens or their atoms, had a stage for which no path to a stable product was found, and the other five were off by 0.8 eV on average (about 80%). These checks, and any counts of repeated searches, are from calculations in our DFT code, another code. The quickest 26 of 28 steps that were searched afresh in both codes had the same sort of outcome, though in one a search found only a part of the path. Their r²SCAN+rVV10 barriers and other energies differed by a mean 0.018 eV (under 2%), and by at most 0.05 eV but for two reaction energies (0.13 and 0.28 eV), whose searches probably found different products. The other 2 weren't compared. RPBE has no dispersion term, so can put a state that dispersion binds, as it does a large adsorbed molecule, far too high. The methods' agreement is therefore also counted without it."], "members": [{"member": "(NH₂)", "note": "Its own record lists a doubt. It's to the lowest product found, which is at another bond or site than the path. The path's own is -0.43 eV in r²SCAN+rVV10.", "r²SCAN+rVV10": -0.65, "HSE06-D3(BJ)": -0.61, "rev-vdW-DF2": -0.49, "RPBE": -0.09}, {"member": "F", "note": "Its own record lists a doubt.", "r²SCAN+rVV10": -0.48, "HSE06-D3(BJ)": -0.33, "rev-vdW-DF2": -0.37, "RPBE": -0.02}], "agreement": {"margin": 0.03, "all methods but RPBE": {"on_each_member's_sign": {"agree": 2, "disagree": 0}, "on_each_pair's_order": {"agree": 1, "disagree": 0}}, "all methods": {"on_each_member's_sign": {"agree": 1, "disagree": 0, "too_close_to_tell": 1}, "on_each_pair's_order": {"agree": 1, "disagree": 0}}, "HSE06-D3(BJ) against r²SCAN+rVV10": {"on_each_member's_sign": {"agree": 2, "disagree": 0}, "on_each_pair's_order": {"agree": 1, "disagree": 0}, "mean_difference": 0.095, "mean_absolute_difference_as_percent_of_the_mean_size": 16.8, "mean_absolute_difference_in_changes_between_members_as_percent_of_their_mean_size": 64.7}, "rev-vdW-DF2 against r²SCAN+rVV10": {"on_each_member's_sign": {"agree": 2, "disagree": 0}, "on_each_pair's_order": {"agree": 1, "disagree": 0}, "mean_difference": 0.135, "mean_absolute_difference_as_percent_of_the_mean_size": 23.9, "mean_absolute_difference_in_changes_between_members_as_percent_of_their_mean_size": 29.4}, "RPBE against r²SCAN+rVV10": {"on_each_member's_sign": {"agree": 1, "disagree": 0, "too_close_to_tell": 1}, "on_each_pair's_order": {"agree": 1, "disagree": 0}, "mean_difference": 0.51, "mean_absolute_difference_as_percent_of_the_mean_size": 90.3, "mean_absolute_difference_in_changes_between_members_as_percent_of_their_mean_size": 58.8}}}]}